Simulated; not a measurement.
{"formula": "Na2Cu2CrSe4", "space_group": "C2/m", "property": "magnetic ground state among collinear orders", "method": {"name": "r²SCAN", "program": "dft", "known_error": "On metals of V to Ni other than oxides and halides in our tests, it told rightly whether a magnet has a net moment or is an antiferromagnet in 82 of 96, made strong magnets' net moments 14% too large on average, and gave moments to 13 of 22 that have no magnetic order. Its competing phases and elements may have used any of our builds. Put on one zero, their energies agreed within 0.13 meV per atom in nine of ten, but about one magnetic run in fifty ended in another state."}, "notes": ["The moments are spins alone, and a site's is that within a sphere whose radius is about 0.4 of its atom's shortest bond.", "A label such as Se1 counts that element's sites, in the structure's order.", "The polarisation is averaged over about 0.1 eV.", "Moments that are too large can reverse the polarisation's sign, as they do in iron.", "In our tests r²SCAN made most magnetic metals' net moments too large, a few by over half. A weak moment can be several times too large, and even a large one may not be real."], "caution": "Some of these results are doubtful; see the notes after them.", "structure": {"cell": {"a": 14.203, "b": 3.751, "c": 7.254, "beta": 112.12}, "sites": [["Na", "4i", 0.1308, 0, 0.5602], ["Cu", "4i", 0.3135, 0, 0.0156], ["Cr", "2a", 0, 0, 0], ["Se", "4i", 0.198, 0, 0.2], ["Se", "4i", 0.4894, 0, 0.2361]], "relaxed_in": "r²SCAN", "starting_structure": "a calculated one from the Alexandria database"}, "values": {"magnetic_order": "ferromagnetic", "kind_of_order_is_decided_in_this_method": false, "net_moment_μB_per_formula_unit": 2.83, "magnetisation_T": 0.18, "site_moments_μB": {"Cr": 2.98, "Se1": -0.05, "Se2": -0.07}, "spin_polarisation_at_fermi_level_percent": 15, "list_of_orders": [{"order": "parallel spins", "energy_meV_per_magnetic_atom": 0}, {"order": "spins opposed in none of the Cr–Cr pairs at 3.75 Å, all at 7.25 Å and none at 7.34 Å", "energy_meV_per_magnetic_atom": 0.3}, {"order": "spins opposed in none of the Cr–Cr pairs at 3.75 Å, all at 7.25 Å and all at 7.34 Å", "energy_meV_per_magnetic_atom": 2.2}, {"order": "spins opposed in none of the Cr–Cr pairs at 3.75 Å, none at 7.25 Å and all at 7.34 Å", "energy_meV_per_magnetic_atom": 3.9}, {"order": "spins opposed in all of the Cr–Cr pairs at 3.75 Å, all at 7.25 Å and half at 7.34 Å", "energy_meV_per_magnetic_atom": 19.0}]}, "ground_state": {"method": "r²SCAN", "program": "dft", "energy_above_hull_meV_per_atom": 37}, "notes_on_the_results": {"notes": ["By their coarse meshes of k-points, the list's energies can be several meV off.", "The magnetic order is undecided, since the lowest states are too close to rank with confidence. One of them has opposed spins and no net moment, and the values are for another.", "No state is clearly lower than this one, of those found from eight collinear starts. The list's distances and energies, per Cr, are from rougher runs with fewer k-points, on the structure relaxed from parallel spins. With the full k-points, and relaxed only where that promised a gain, the best other state lies 0.2 meV per Cr lower. That is so slight that parallel spins are shown by convention. The list leaves out further states, from +4.4 up."]}}